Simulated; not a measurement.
{"material": "amorphous Sc₀.₉Lu₀.₁O₁.₅ on monolayer WS₂", "family": "amorphous insulators on monolayer channels", "design": {"channel": "WS2", "host": "Sc", "guest": "Lu", "share": 0.1, "nitrogen": 0}, "what": "one cell of amorphous Sc₀.₉Lu₀.₁O₁.₅", "formula": "Lu4Sc38O63", "method": "Quenched from the melt with the learned potential PET-MAD, which also gave the vibrations, and relaxed with its cell in r²SCAN (our DFT code). The gap with vibrations is from one snapshot, so its difference from the gap at rest is noisy. A gap is at Γ. It passes over one filled level for every 20 anions, and up to as many empty ones that are spread over fewer than ten atoms. Our DFT code is version 0.2.0, and VASP is version 6.6.1, in our patched build r10. PET-MAD gives forces in two ways, as the gradient of its energy and by a quicker direct prediction, which needn't agree with it. This cell was quenched with the gradient, and the glasses in the method's own check against measurements with the direct forces. The optical permittivity is from r²SCAN in VASP.", "check_against_measurements": {"summary": "This method failed its check, against 20 barriers for holes by photoemission on MoS₂ and WS₂ of one or more layers. A change of insulator was 1.31 eV off (root mean square), where 0.5 was allowed and predicting no change gives 1.28. The values were 1.0 eV off, and the worst, one each of TiO₂ and ZnO, 2.5 eV. Three changes of channel on silica were 0.95 eV off, against 0.57. Six conduction edges by internal photoemission were from 0.4 eV too low to 1.4 eV too high. These figures are from before hydrogen was tethered to the anions in the melt. The channel's gap, which the barrier for electrons subtracts, is unchecked, as are the density, the permittivity and the bonds.", "properties": {}}, "caveats": ["By our own rule, a cell is partly crystallised if its cations' strongest Bragg peak is over half a perfect crystal's. Glassy ones have 0.15 to 0.4 of it, and some lie between.", "The hybrid's gaps of these glasses can miss those of real films by about 2 eV either way. Silica's is 9.9 eV against a measured 8.9 (Afanas'ev and Stesmans, 2000)."], "quench_ps": 13.8, "partly_crystallised": false, "density_g_cm3": 4.354, "optical_permittivity_zz": 4.158, "gap_ev": {"r2scan": 4.32, "hse06": 5.511, "dielectric_dependent_pbe0": 6.174, "dielectric_dependent_pbe0_with_vibrations": 5.856}, "cations": {"Lu": {"anions_around": 6.5, "median_bond_angstrom": 2.253}, "Sc": {"anions_around": 5.868, "median_bond_angstrom": 2.101}}, "largest_force_left_ev_angstrom": 0.024, "structure_from_learned_potential": {"lattice_angstrom": [[10.904, 0.0, 0.0], [0.0, 10.904, 0.0], [0.0, 0.0, 10.904]], "sites_fractional": [["Sc", 0.6099, 0.9762, 0.4392], ["O", 0.2815, 0.9661, 0.1832], ["Sc", 0.5849, 0.2122, 0.0798], ["Sc", 0.0591, 0.9371, 0.8477], ["Lu", 0.0555, 0.6566, 0.0272], ["Sc", 0.4189, 0.4768, 0.6202], ["O", 0.8596, 0.3413, 0.3602], ["Sc", 0.0836, 0.9398, 0.5534], ["Sc", 0.9061, 0.516, 0.3072], ["O", 0.0165, 0.1195, 0.4291], ["Sc", 0.805, 0.9415, 0.6762], ["O", 0.3239, 0.3395, 0.5361], ["O", 0.5954, 0.4014, 0.3903], ["O", 0.9228, 0.0316, 0.2061], ["O", 0.8005, 0.6049, 0.4346], ["O", 0.2429, 0.0321, 0.5403], ["O", 0.735, 0.8184, 0.0749], ["Sc", 0.1836, 0.1994, 0.4648], ["O", 0.5511, 0.1673, 0.4903], ["O", 0.7549, 0.1181, 0.7299], ["Sc", 0.9254, 0.6587, 0.5609], ["Sc", 0.2666, 0.4645, 0.9322], ["O", 0.4955, 0.9543, 0.2918], ["Lu", 0.7604, 0.7378, 0.8977], ["Sc", 0.6088, 0.219, 0.6716], ["O", 0.2254, 0.2861, 0.8576], ["Sc", 0.4296, 0.6806, 0.9066], ["O", 0.8804, 0.5919, 0.9497], ["O", 0.0142, 0.1136, 0.9086], ["O", 0.4484, 0.8908, 0.5284], ["O", 0.0513, 0.5842, 0.4228], ["O", 0.6926, 0.0779, 0.9867], ["Sc", 0.3358, 0.9439, 0.6814], ["O", 0.7856, 0.0786, 0.4757], ["Sc", 0.8239, 0.4361, 0.0518], ["O", 0.1561, 0.8376, 0.6872], ["Sc", 0.5588, 0.9729, 0.906], ["Sc", 0.5897, 0.4409, 0.8735], ["Sc", 0.5595, 0.7718, 0.6509], ["O", 0.2851, 0.5948, 0.5468], ["O", 0.0891, 0.2894, 0.5947], ["O", 0.7516, 0.5398, 0.1925], ["Sc", 0.098, 0.9708, 0.1576], ["Sc", 0.3289, 0.9603, 0.3813], ["O", 0.0926, 0.9012, 0.3497], ["Sc", 0.1508, 0.459, 0.5268], ["O", 0.4335, 0.1036, 0.0199], ["O", 0.0647, 0.5612, 0.67], ["Sc", 0.2028, 0.4515, 0.2255], ["O", 0.947, 0.7013, 0.2233], ["O", 0.3547, 0.5196, 0.7783], ["O", 0.6564, 0.8711, 0.7916], ["O", 0.1353, 0.3459, 0.3606], ["Sc", 0.0801, 0.2854, 0.0074], ["Sc", 0.4368, 0.2968, 0.3894], ["O", 0.2289, 0.045, 0.8028], ["O", 0.8139, 0.5719, 0.6764], ["O", 0.3079, 0.7749, 0.3322], ["Sc", 0.8364, 0.1954, 0.8855], ["Sc", 0.1066, 0.1882, 0.755], ["Sc", 0.7545, 0.9959, 0.1466], ["O", 0.0739, 0.4596, 0.9302], ["O", 0.1839, 0.6245, 0.1709], ["O", 0.9918, 0.0472, 0.6707], ["Sc", 0.9292, 0.4746, 0.7936], ["Sc", 0.4267, 0.8328, 0.1788], ["O", 0.5251, 0.2674, 0.8566], ["O", 0.2479, 0.3472, 0.0862], ["O", 0.8935, 0.2611, 0.0562], ["O", 0.7527, 0.3082, 0.5712], ["O", 0.6859, 0.8621, 0.5598], ["Sc", 0.7429, 0.7221, 0.2334], ["O", 0.6407, 0.3834, 0.0558], ["Sc", 0.8975, 0.962, 0.3797], ["Lu", 0.5394, 0.4854, 0.1918], ["O", 0.1282, 0.1549, 0.1424], ["Sc", 0.1151, 0.7197, 0.3114], ["O", 0.5386, 0.6842, 0.253], ["Sc", 0.6944, 0.4907, 0.5458], ["O", 0.4634, 0.2821, 0.2019], ["O", 0.5378, 0.6144, 0.5466], ["O", 0.9276, 0.8429, 0.5311], ["Sc", 0.9026, 0.2024, 0.583], ["O", 0.0057, 0.4285, 0.1688], ["O", 0.7405, 0.8944, 0.3102], ["Sc", 0.37, 0.1681, 0.8614], ["O", 0.773, 0.3865, 0.8722], ["O", 0.4725, 0.8341, 0.0003], ["O", 0.5977, 0.6322, 0.8405], ["O", 0.4734, 0.0518, 0.7555], ["Sc", 0.7042, 0.2455, 0.3923], ["O", 0.3189, 0.1519, 0.3454], ["O", 0.0729, 0.859, 0.0147], ["Lu", 0.9752, 0.2323, 0.2538], ["O", 0.9464, 0.2879, 0.7645], ["O", 0.6867, 0.1512, 0.2285], ["Sc", 0.317, 0.1599, 0.1605], ["O", 0.9018, 0.8463, 0.8061], ["O", 0.5765, 0.4074, 0.678], ["O", 0.4385, 0.5244, 0.0124], ["Sc", 0.2236, 0.6659, 0.7195], ["O", 0.223, 0.6567, 0.9086], ["O", 0.3926, 0.7762, 0.745], ["Sc", 0.416, 0.6478, 0.4015], ["O", 0.3694, 0.488, 0.3171]]}, "structure_after_r2scan": {"lattice_angstrom": [[10.95, -0.164, -0.201], [-0.164, 10.65, 0.091], [-0.201, 0.091, 11.18]], "sites_fractional": [["Sc", 0.6105, 0.9694, 0.4296], ["O", 0.2747, 0.9558, 0.181], ["Sc", 0.5728, 0.2238, 0.0734], ["Sc", 0.0622, 0.934, 0.8402], ["Lu", 0.0747, 0.6504, 0.0106], ["Sc", 0.4179, 0.4675, 0.6311], ["O", 0.8733, 0.3289, 0.374], ["Sc", 0.0839, 0.9446, 0.55], ["Sc", 0.8977, 0.5172, 0.3176], ["O", 0.0191, 0.1148, 0.4265], ["Sc", 0.8096, 0.9406, 0.6655], ["O", 0.3297, 0.3325, 0.532], ["O", 0.5983, 0.4034, 0.388], ["O", 0.9253, 0.03, 0.2052], ["O", 0.8025, 0.5863, 0.4521], ["O", 0.2488, 0.0338, 0.5378], ["O", 0.7428, 0.831, 0.0636], ["Sc", 0.1901, 0.2007, 0.4621], ["O", 0.5541, 0.1579, 0.4735], ["O", 0.7517, 0.1092, 0.7274], ["Sc", 0.9268, 0.6554, 0.5701], ["Sc", 0.2908, 0.4477, 0.9377], ["O", 0.4847, 0.9546, 0.2935], ["Lu", 0.7675, 0.7402, 0.8963], ["Sc", 0.6134, 0.1985, 0.6459], ["O", 0.217, 0.2792, 0.8634], ["Sc", 0.4328, 0.6844, 0.9136], ["O", 0.887, 0.5927, 0.9533], ["O", 0.0118, 0.1089, 0.8985], ["O", 0.4478, 0.8873, 0.5309], ["O", 0.0475, 0.5859, 0.4294], ["O", 0.6848, 0.0938, 0.9789], ["Sc", 0.3364, 0.9487, 0.6795], ["O", 0.7874, 0.0733, 0.4687], ["Sc", 0.8312, 0.4365, 0.056], ["O", 0.1605, 0.8351, 0.6795], ["Sc", 0.5622, 0.9709, 0.9016], ["Sc", 0.6002, 0.4369, 0.8709], ["Sc", 0.5547, 0.775, 0.6489], ["O", 0.2889, 0.5893, 0.5534], ["O", 0.0929, 0.2884, 0.588], ["O", 0.7554, 0.5454, 0.1966], ["Sc", 0.0925, 0.9624, 0.153], ["Sc", 0.3217, 0.9545, 0.3816], ["O", 0.1074, 0.9071, 0.3567], ["Sc", 0.1496, 0.4615, 0.5243], ["O", 0.4286, 0.0973, 0.0214], ["O", 0.0664, 0.5567, 0.6713], ["Sc", 0.2024, 0.4574, 0.2233], ["O", 0.9281, 0.7372, 0.2649], ["O", 0.363, 0.5223, 0.7836], ["O", 0.6549, 0.8696, 0.7877], ["O", 0.1386, 0.3487, 0.3563], ["Sc", 0.0835, 0.2735, 0.0003], ["Sc", 0.4365, 0.2995, 0.3841], ["O", 0.2263, 0.0438, 0.7941], ["O", 0.8127, 0.5704, 0.6865], ["O", 0.3081, 0.7651, 0.3371], ["Sc", 0.8367, 0.1932, 0.8771], ["Sc", 0.1006, 0.191, 0.7483], ["Sc", 0.7563, 0.0127, 0.139], ["O", 0.0792, 0.4558, 0.9333], ["O", 0.1659, 0.6361, 0.1769], ["O", 0.9898, 0.0496, 0.6616], ["Sc", 0.9332, 0.4723, 0.7978], ["Sc", 0.4191, 0.8295, 0.1803], ["O", 0.4616, 0.3194, 0.9162], ["O", 0.2433, 0.3449, 0.0937], ["O", 0.9021, 0.2567, 0.0511], ["O", 0.7497, 0.3035, 0.564], ["O", 0.6854, 0.8545, 0.5552], ["Sc", 0.7422, 0.734, 0.2207], ["O", 0.6445, 0.3976, 0.0545], ["Sc", 0.8977, 0.9484, 0.3709], ["Lu", 0.5414, 0.4916, 0.1919], ["O", 0.1274, 0.1469, 0.1388], ["Sc", 0.11, 0.7238, 0.3204], ["O", 0.5412, 0.6882, 0.2613], ["Sc", 0.6923, 0.4857, 0.5565], ["O", 0.465, 0.2836, 0.2019], ["O", 0.5374, 0.6036, 0.5591], ["O", 0.9283, 0.8414, 0.5268], ["Sc", 0.9086, 0.2074, 0.5588], ["O", 0.9928, 0.4386, 0.1793], ["O", 0.7297, 0.9055, 0.2971], ["Sc", 0.364, 0.1674, 0.8675], ["O", 0.777, 0.3767, 0.8756], ["O", 0.4777, 0.8385, 0.0077], ["O", 0.6014, 0.6251, 0.861], ["O", 0.4769, 0.0734, 0.7584], ["Sc", 0.7039, 0.2474, 0.3817], ["O", 0.3138, 0.1515, 0.3401], ["O", 0.0693, 0.8566, 0.0055], ["Lu", 0.9808, 0.234, 0.251], ["O", 0.9451, 0.2904, 0.7535], ["O", 0.6926, 0.1662, 0.217], ["Sc", 0.3163, 0.1545, 0.1603], ["O", 0.9051, 0.8394, 0.7915], ["O", 0.5703, 0.3769, 0.6897], ["O", 0.4193, 0.55, 0.0422], ["Sc", 0.2298, 0.6629, 0.72], ["O", 0.2311, 0.6586, 0.9029], ["O", 0.3984, 0.7848, 0.7511], ["Sc", 0.4227, 0.6431, 0.4048], ["O", 0.3699, 0.4857, 0.3172]]}, "run_times": ["r²SCAN and HSE06 on the channel in our DFT code, 2 runs (3 to 12 atoms): 22 to 28 s each on 16 vCPUs (AMD EPYC, Intel Xeon).", "melt and quench of the film with PET-MAD, 16 runs (132 atoms): 1,989 to 4,510 s each on 4 vCPUs (AMD EPYC).", "relaxation of the sheet on the film with PET-MAD and D3, 16 runs (168 atoms): 335 to 875 s each on 4 vCPUs (AMD EPYC, Intel Xeon).", "r²SCAN+rVV10 relaxation of the stack in our DFT code, 16 runs (168 atoms): 76 to 1,269 s each on 16 vCPUs (AMD EPYC, Intel Xeon).", "melt, quench and vibrations of the glass with PET-MAD, on its energy's gradient, 6 runs (105 atoms): 2,833 to 3,141 s each on 4 vCPUs (AMD EPYC).", "r²SCAN relaxation of the glass in our DFT code, 6 runs (105 atoms): 116 to 1,113 s each on 16 vCPUs (AMD EPYC, Intel Xeon).", "levels of the glass in our DFT code, once with HSE06 and twice with dielectric-dependent PBE0, 6 runs (105 atoms): 228 to 482 s each on 16 vCPUs (AMD EPYC, Intel Xeon)."]}